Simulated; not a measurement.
{"formula": "TiH2Te2", "space_group": "C2/m", "property": "band gap", "method": {"name": "HSE06, without phonons or spin–orbit coupling, but for the values that name the coupling", "program": "dft", "known_error": "In our tests HSE06 closed several narrow gaps, of up to 0.3 eV, and an optical one of 0.75 eV. A zero can also be false where the real crystal has a lower symmetry."}, "notes": ["The calculation keeps the crystal's symmetry, so it could miss a gap that needs orbitals or charges to order, or atoms to pair."], "values": {"band_gap_eV": 0.0, "band_gap_with_spin_orbit_eV": 0.0}, "structure": {"cell": {"a": 6.505, "b": 3.766, "c": 9.605, "beta": 102.05}, "sites": [["Ti", "2a", 0, 0, 0], ["H", "4i", 0.4621, 0, 0.5243], ["Te", "4i", 0.2773, 0, 0.8175]], "relaxed_in": "r²SCAN+rVV10", "starting_structure": "a calculated one from the Alexandria database"}, "ground_state": {"method": "r²SCAN+rVV10", "program": "dft", "energy_above_hull_meV_per_atom": 31, "band_gap_eV": 0.0, "band_gap_with_spin_orbit_eV": 0.0, "magnetic_order": "none"}, "notes_on_the_results": {"notes": ["The valence and conduction bands overlap, by at least 0.57 eV.", "When HSE06 is made self-consistent with spin–orbit coupling, any gap is still under 0.05 eV."]}, "run_times": {"this_property": ["HSE06 single point with band energies (5 atoms, 144 k-points, bands at 4 k-points): 26 s on 16 vCPUs (Intel Xeon).", "HSE06 single point (5 atoms, 144 k-points): 19 s on 16 vCPUs (Intel Xeon).", "HSE06+SOC single point with band energies (5 atoms, 144 k-points, bands at 1 k-point): 2.6 min on 16 vCPUs (Intel Xeon).", "Together these used 54 vCPU-minutes."]}}